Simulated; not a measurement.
{"formula": "MgAg6In", "space_group": "Amm2", "property": "plasma frequency and Fermi velocity", "method": {"name": "r²SCAN", "program": "The DFT code and BoltzTraP2 26.3.1", "known_error": "In our tests on 28 metals, its plasma frequencies missed the measured ones by 13% in the median and were mostly too high, most of all in the magnets Fe and FeSn, at 1.7 and 2.6 times the measured."}, "notes": ["BoltzTraP2 interpolated the bands from 4461 irreducible k-points. The sums over the Fermi surface are at 300 K, without spin–orbit coupling. The plasma frequency is Drude's, unscreened. All electrons are taken to have one mean free path λ, which isn't calculated. Correlations that make electrons heavier are left out."], "values": {"plasma_frequency_eV": 7.28, "rms_fermi_velocity_1e5_m_per_s": 11.2, "resistivity_times_mean_free_path_1e-16_ohm_m2": 11.2, "lowest_plasma_frequency_eV": 6.58, "highest_plasma_frequency_eV": 8.11, "resistivity_times_mean_free_path_along_best_axis_1e-16_ohm_m2": 9.25, "resistivity_times_mean_free_path_along_worst_axis_1e-16_ohm_m2": 13.5}, "structure": {"cell": {"a": 4.788, "b": 5.801, "c": 10.302}, "sites": [["Mg", "2a", 0, 0, 0], ["Ag", "2a", 0, 0, 0.4976], ["Ag", "2b", 0.5, 0, 0.162], ["Ag", "4d", 0, 0.2474, 0.251], ["Ag", "4e", 0.5, 0.2499, 0.9122], ["In", "2b", 0.5, 0, 0.6622]], "relaxed_in": "r²SCAN", "starting_structure": "a calculated one from the Alexandria database"}, "ground_state": {"method": "r²SCAN", "program": "dft", "energy_above_hull_meV_per_atom": 7, "magnetic_order": "none"}, "notes_on_the_results": {"notes": ["The plasma frequency is 8.11 eV along a, 7.08 along c and 6.58 along b, with a root mean square of 7.28. On their own k-mesh, these sums have 0.29 states per eV and atom at the Fermi level.", "The resistivity times λ is 9.25 × 10⁻¹⁶ Ω m² along a, 11.6 along c and 13.5 along b, with a harmonic mean of 11.2."]}, "run_times": {"this_property": ["r²SCAN single point with band energies (8 atoms, 336 k-points, bands at 92 k-points): 49 s on 4 vCPUs (Intel Xeon).", "r²SCAN single point with band energies, 13 runs (8 atoms, 336 k-points): from 9 s (bands at 266 k-points) to 74 s (bands at 892 k-points) on 16 vCPUs, summing to 9.0 min.", "BoltzTraP2, band interpolation and Boltzmann transport, 4 runs (8 atoms, 5 bands): from 10 s (620 irreducible k-points) to 27 s (1,664 irreducible k-points) on 4 vCPUs (AMD EPYC), summing to 69 s.", "BoltzTraP2, band interpolation and Boltzmann transport (8 atoms, 5 bands, 4,461 irreducible k-points): 58 s on 32 vCPUs (AMD EPYC).", "Together these used 3.1 vCPU-hours."]}}